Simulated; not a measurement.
{"formula": "NaCuSbTe3", "space_group": "P2_1/m", "property": "electric field gradients and quadrupole couplings", "method": {"name": "r²SCAN+rVV10", "program": "dft", "known_error": "In our tests on 74 crystals, 83 quadrupole couplings of various elements lay typically 10% from the measured ones, and within 25% four times in five, though small ones can be far off."}, "notes": ["The gradients are for atoms at rest. Vzz is the tensor's principal value of largest size. A coupling is the size of eQVzz/h, for the isotope's tabulated quadrupole moment Q (Stone, IAEA, INDC(NDS)-0833, 2021). A site's number counts its element's sites in the structure's order.", "Spin–orbit coupling is left out, which can move the gradients at and beside Sb and Te. In our tests it moved some heavy elements' by next to nothing, and Bi's in Bi₂Se₃ by over half."], "caution": "Some of these results are doubtful; see the notes after them.", "structure": {"cell": {"a": 9.206, "b": 4.14, "c": 9.36, "beta": 104.37}, "sites": [["Na", "2e", 0.2337, 0.25, 0.18], ["Cu", "2e", 0.5669, 0.25, 0.0658], ["Sb", "2e", 0.1414, 0.25, 0.6631], ["Te", "2e", 0.4797, 0.25, 0.7806], ["Te", "2e", 0.8059, 0.25, 0.555], ["Te", "2e", 0.868, 0.25, 0.1089]], "relaxed_in": "r²SCAN+rVV10", "starting_structure": "a calculated one from the Alexandria database"}, "values": {"sites": {"Na": {"Vzz_1e21_V_per_m2": -0.22, "asymmetry": 0.14, "isotope": "23Na", "quadrupole_coupling_size_MHz": 0.552, "highest_NQR_line_MHz": 0.277}, "Cu": {"Vzz_1e21_V_per_m2": 2.35, "asymmetry": 0.34, "Vzz_axis": "at 67° to its shortest bond (to Cu)", "isotope": "63Cu", "quadrupole_coupling_size_MHz": 12.5, "highest_NQR_line_MHz": 6.37}, "Sb": {"Vzz_1e21_V_per_m2": 3.64, "asymmetry": 0.25, "isotope": "121Sb", "quadrupole_coupling_size_MHz": 47.8, "highest_NQR_line_MHz": 14.2}, "Te1": {"Vzz_1e21_V_per_m2": -19.6, "asymmetry": 0.09}, "Te2": {"Vzz_1e21_V_per_m2": 15.7, "asymmetry": 0.06}, "Te3": {"Vzz_1e21_V_per_m2": -23.4, "asymmetry": 0.05}}}, "ground_state": {"method": "r²SCAN+rVV10", "program": "dft", "energy_above_hull_meV_per_atom": 46, "magnetic_order": "none"}, "notes_on_the_results": {"notes": ["By Löwdin's projections, Cu's d orbitals hold 9.77 electrons, and dxy + dx²−y² − (dxz + dyz)/2 − dz² is +0.07, with z along the axis of Vzz. These counts move charge from anions to cations, so they compare only between sites with like neighbours, and to about 0.03 electron. A positive imbalance makes Vzz more positive, but uneven p orbitals, which aren't counted, often outweigh it.", "At Na, Sb, Te1, Te2 and Te3, a coarser mesh of k-points may change the gradient by up to a quarter, or by 0.04 × 10²¹ V/m² where it is small."]}, "run_times": {"this_property": ["r²SCAN+rVV10 single point with electric field gradients, 2 runs (12 atoms): 36 s (300 k-points) and 37 s (528 k-points) on 16 vCPUs (Intel Xeon).", "r²SCAN+rVV10 single point (12 atoms, 300 k-points): 44 s on 16 vCPUs (Intel Xeon).", "Together these used 31 vCPU-minutes."]}}